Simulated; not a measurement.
{"material": "amorphous Ge₂₇As₁₈Se₅₅", "family": "infrared chalcogenide glasses", "design": {"base": "Se", "second": "Ge", "second_percent": 27, "third": "As", "third_percent": 18, "fourth": null, "fourth_percent": 0}, "nominal_atomic_percent": {"As": 18.0, "Ge": 27.0, "Se": 55.0}, "method": "One cell of this glass, which learned potentials quenched from the melt and DFT then relaxed. One cell's values scatter about the glass's. The melts were cooled under a load, which was chosen to bring six trial glasses near their measured densities. So fast a quench leaves more disorder than a real glass has, and the composition may really crystallise or unmix. VASP then calculated the cells in r²SCAN+rVV10 at one k-point, without spin. A cell counts as relaxed if no force is over 0.15 eV/Å. A learned potential proposes how the ions follow a strain or a field, and directions in which it slides are pinned. That can leave one cell's modulus a fifth too high. The moduli are Voigt's averages, an upper bound. Neighbours are counted within 0.4 Å of the sum of their covalent radii but not across four-membered rings, and their means are over the atoms. The mean bond length averages each kind of bond's median. The formation energy is from the elements' crystals and molecules, whose runs had their own cutoff and k-meshes, with no correction. The electrons' responses are plain r²SCAN's. The spectrum is of independent electrons on a finer mesh, with the empty bands raised by HSE06's shift. Tauc's line is fitted where α is 100,000 to 400,000 per cm. The index is at 1550 nm, from that spectrum alone. The index leaves out the defects' absorption, below the Tauc gap or under 0.25 eV in r²SCAN. A nearly gapless cell's index can be a fifth from the others'.", "check_against_measurements": {"summary": "Against measurements on chalcogenide films and glasses, this method's mean error, and its root-mean-square error in a change, were: density 3% low and 4% (32 cases, and 1 with no value); Young's modulus 14% low and 20% (32 cases); index 7% high and 11% (18 cases); dielectric constant κ 4% high and 24% (8 cases, and 2 with no value); Tauc gap 22% low and 29% (27 cases). Over amorphous materials of all sorts, they were 1% high and 2% for 50 bond lengths, and 1% high and 13% for 53 coordination numbers. Between like materials the Tauc gap did no better than predicting no change. There were too few cases to judge dielectric constant κ. No formation energy or thermal conductivity was compared.", "properties": {"density": {"bar": "met", "least_change_taken_as_resolved": "10%"}, "Young's modulus": {"bar": "missed, with an error in a change of 20%, against a bar of 13% and 44% for predicting no change", "least_change_taken_as_resolved": "22%"}, "refractive index": {"bar": "missed, with an error in a change of 11%, against a bar of 3.5% and 22% for predicting no change", "least_change_taken_as_resolved": "13%"}, "mean bond length": {"bar": "missed, with an error in a change of 2.7% among films, against a bar of 2% and 22% for predicting no change", "least_change_taken_as_resolved": "4%"}, "mean coordination number": {"bar": "missed, with an error in a change of 13% (15% among films), against a bar of 10% and 69% for predicting no change", "least_change_taken_as_resolved": "17%"}}, "failed": {"Tauc gap, between like materials": "an error in a change of 29%, against a bar of 9% and 24% for predicting no change"}}, "atoms_in_the_cell": {"As": 18, "Ge": 27, "Se": 55}, "density_g_per_cm3": 4.356, "youngs_modulus_gpa": 18.16, "mean_coordination": 2.68, "mean_bond_length_angstrom": 2.41, "formation_energy_ev_per_atom": -0.13, "bulk_modulus_gpa": 13.892, "shear_modulus_gpa": 7.082, "failures": [], "structure_from_the_learned_potential": {"cubic_cell_side_angstrom": 14.17, "positions_angstrom": {"As": [[9.307, 12.003, 1.116], [10.524, 9.994, 1.883], [5.052, 11.497, 13.656], [4.596, 2.191, 8.092], [6.039, 9.267, 11.822], [2.016, 0.479, 12.444], [0.566, 5.595, 2.261], [8.737, 6.872, 5.898], [0.358, 11.538, 7.899], [12.416, 4.792, 1.859], [6.203, 6.231, 1.139], [6.108, 1.297, 6.217], [10.69, 13.711, 2.307], [3.292, 5.573, 9.445], [7.079, 4.255, 2.393], [9.686, 5.061, 4.394], [6.042, 12.861, 1.394], [11.202, 6.512, 3.122]], "Ge": [[0.492, 2.023, 2.006], [3.614, 3.8, 1.337], [7.993, 2.75, 11.943], [1.388, 12.254, 12.659], [6.23, 13.609, 7.83], [10.788, 8.98, 13.061], [9.464, 1.585, 0.241], [11.395, 13.071, 7.017], [9.116, 1.312, 8.568], [0.755, 2.257, 13.686], [3.245, 12.372, 7.71], [6.59, 6.685, 4.748], [0.162, 8.116, 9.932], [8.908, 8.549, 10.225], [12.156, 6.496, 5.464], [6.036, 7.541, 8.258], [0.606, 11.517, 4.768], [0.701, 10.544, 10.163], [12.108, 7.049, 10.176], [2.298, 3.133, 7.713], [2.608, 9.229, 7.134], [9.634, 10.25, 6.954], [0.651, 0.375, 6.567], [5.388, 4.231, 9.556], [2.553, 13.138, 1.587], [0.166, 4.538, 10.881], [0.437, 8.394, 3.82]], "Se": [[2.828, 11.148, 11.059], [8.056, 0.536, 12.798], [5.081, 7.983, 6.145], [0.451, 6.114, 4.678], [1.135, 6.666, 11.608], [11.468, 6.779, 12.449], [13.123, 3.243, 12.5], [3.606, 0.427, 0.02], [5.812, 4.473, 4.44], [0.515, 2.703, 6.256], [4.178, 7.764, 9.712], [4.993, 9.109, 13.977], [11.573, 0.494, 0.232], [7.15, 5.444, 8.48], [12.248, 10.307, 0.194], [0.653, 7.832, 7.604], [2.438, 9.43, 4.578], [11.311, 4.2, 5.93], [6.703, 7.93, 2.73], [0.426, 13.825, 2.385], [5.719, 2.684, 1.222], [12.932, 9.884, 4.478], [1.676, 2.846, 10.001], [10.273, 7.34, 8.728], [7.315, 9.53, 8.744], [8.021, 13.532, 9.354], [13.459, 11.738, 11.655], [9.514, 12.477, 5.754], [10.204, 10.293, 11.169], [11.406, 0.774, 8.486], [0.308, 7.865, 1.517], [5.73, 3.498, 11.793], [3.885, 6.108, 1.709], [8.962, 1.234, 2.521], [12.97, 13.674, 5.301], [7.549, 11.572, 2.697], [7.129, 11.349, 12.42], [1.858, 11.132, 0.543], [9.126, 8.582, 0.497], [9.191, 9.0, 4.918], [12.703, 4.928, 9.257], [4.296, 12.654, 3.077], [3.216, 5.185, 7.05], [5.475, 11.656, 6.827], [0.44, 13.783, 8.805], [9.328, 3.175, 10.046], [2.415, 3.934, 13.454], [2.467, 2.748, 3.127], [12.792, 2.823, 3.253], [2.738, 13.819, 5.757], [7.668, 7.434, 11.908], [8.237, 2.238, 6.529], [12.125, 11.04, 8.071], [9.223, 3.84, 13.687], [4.356, 0.107, 9.302]]}}, "structure_relaxed_by_dft": {"cubic_cell_side_angstrom": 14.289, "positions_angstrom": {"As": [[9.452, 12.115, 1.18], [10.582, 10.031, 1.946], [5.014, 11.605, 13.758], [4.677, 2.083, 8.781], [6.095, 9.422, 11.906], [1.978, 0.445, 12.549], [0.681, 5.751, 2.362], [8.915, 6.893, 5.861], [0.153, 11.58, 8.171], [12.665, 5.023, 1.913], [6.309, 6.382, 1.098], [5.659, 1.319, 6.611], [10.834, 13.857, 2.391], [3.478, 5.582, 9.918], [7.261, 4.361, 2.273], [9.905, 5.144, 4.344], [6.085, 12.969, 1.354], [11.457, 6.706, 3.236]], "Ge": [[0.599, 2.196, 1.963], [3.763, 3.895, 1.266], [8.149, 2.766, 11.942], [1.28, 12.367, 12.926], [6.002, 13.478, 7.843], [10.788, 9.098, 13.138], [9.605, 1.527, 0.137], [11.446, 13.204, 6.899], [8.951, 1.201, 8.477], [0.849, 2.385, 13.767], [3.488, 11.679, 7.461], [6.773, 6.699, 4.736], [14.211, 8.261, 10.071], [8.922, 8.706, 10.245], [12.381, 6.592, 5.606], [6.08, 7.558, 8.242], [0.69, 11.766, 4.399], [0.338, 10.667, 10.475], [12.073, 7.088, 10.244], [2.525, 3.118, 8.053], [2.776, 9.092, 7.227], [9.624, 10.435, 6.887], [0.74, 0.214, 6.856], [5.558, 4.272, 9.57], [2.641, 13.408, 1.612], [0.068, 4.612, 10.931], [0.556, 8.586, 3.975]], "Se": [[2.5, 10.951, 11.426], [8.173, 0.54, 12.782], [5.175, 7.887, 6.064], [0.572, 6.288, 4.794], [1.015, 6.771, 11.606], [11.428, 6.876, 12.521], [13.276, 3.451, 12.731], [3.672, 0.455, 14.209], [6.045, 4.48, 4.354], [0.875, 2.529, 6.445], [4.316, 7.801, 9.836], [5.031, 9.185, 14.056], [11.725, 0.452, 0.271], [7.279, 5.519, 8.471], [12.299, 10.282, 0.243], [0.382, 8.472, 7.726], [2.506, 9.74, 4.7], [11.529, 4.256, 5.876], [6.795, 8.021, 2.746], [0.479, 14.121, 2.302], [5.89, 2.798, 1.117], [13.14, 10.076, 4.584], [1.579, 2.885, 10.264], [10.298, 7.494, 8.754], [7.329, 9.607, 8.69], [7.854, 13.605, 9.358], [13.396, 12.042, 11.976], [9.647, 12.579, 5.529], [10.237, 10.431, 11.232], [11.281, 0.841, 8.266], [0.574, 8.065, 1.678], [6.001, 3.76, 11.883], [4.0, 6.198, 1.714], [9.049, 1.218, 2.425], [13.23, 13.807, 5.38], [7.6, 11.67, 2.662], [7.147, 11.51, 12.563], [1.89, 11.328, 0.717], [9.148, 8.702, 0.483], [9.325, 9.064, 4.906], [12.653, 4.949, 9.355], [4.398, 12.98, 3.126], [2.758, 5.412, 7.619], [5.693, 11.637, 6.357], [0.272, 13.871, 9.062], [9.311, 3.101, 9.913], [2.602, 3.971, 13.487], [2.66, 2.773, 3.021], [13.098, 3.061, 3.307], [2.679, 13.512, 5.932], [7.764, 7.584, 11.966], [7.925, 2.061, 6.514], [12.012, 11.242, 8.173], [9.492, 3.778, 13.671], [4.289, 12.905, 9.382]]}}, "run_times": ["melt and quench on a learned NEP in LAMMPS, and an anneal on PET-MAD-S 1.6, 6 runs (100 atoms): 1,079 to 1,319 s each on 4 vCPUs (AMD EPYC).", "r²SCAN+rVV10 relaxation in VASP, 6 runs (100 atoms): 514 to 2,154 s each on 16 vCPUs (AMD EPYC, Intel Xeon).", "r²SCAN response to a field in VASP, with no result: 119 s on 16 vCPUs (AMD EPYC).", "r²SCAN+rVV10 elastic constants in VASP, 6 runs (100 atoms): 656 to 2,423 s each on 16 vCPUs (AMD EPYC, Intel Xeon).", "HSE06 levels in VASP, 4 runs (100 atoms): 144 to 305 s each on 16 vCPUs (AMD EPYC).", "r²SCAN optical spectrum in VASP, 4 runs (100 atoms): 413 to 837 s each on 16 vCPUs (AMD EPYC, Intel Xeon).", "r²SCAN response to a field in VASP, 3 runs (100 atoms): 1,505 to 3,129 s each on 16 vCPUs (AMD EPYC, Intel Xeon).", "r²SCAN+rVV10 force constants in VASP, 3 runs (100 atoms): 502 to 707 s each on 16 vCPUs (AMD EPYC, Intel Xeon)."]}